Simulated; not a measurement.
{"material": "Cr(110) on TaN(10−10) (tungsten carbide structure)", "family": "metal films on conducting carbides and nitrides", "design": {"metal": "Cr(110)", "substrate": "theta-TaN(10-10)"}, "interface": "Cr(110) on TaN(10−10) (tungsten carbide structure)", "metal_structure": "bcc", "model": "A clean film on a clean face, at 0 K. It is strained to a common cell with at least six of its atoms to a layer, and never to a smaller one or a multiple of that, even where the two lattices match, so it usually meets the face at many different sites. The work of adhesion is the work to part them, or twice the metal's surface energy if that is less. The contact angle follows from it by the Young–Dupré equation.", "method": "r²SCAN+rVV10 with PAW at 450 eV, in our DFT code. The learned potential PET-MAD searched for the face's reconstruction and the film's placing, and DFT relaxed the lowest that it found, with the ceramic's lower half held and the film's outer layers rigid. There is no dipole correction. Each material's crystal and surface energy, and an insulator's band edges, were calculated once beforehand, and aren't among this design's timed runs.", "check_against_measurements": {"summary": "The work of adhesion was compared with published wetting, mostly read at second hand (Samsonov 1980, Xiao 1996, Nicholas 1998, Frage 2002, and others). Nearly all is of liquid drops, whose works were divided by 0.78, the median ratio of the liquids' measured tensions to the calculated surface energies. Only six pairs on these crystals were scored, too few for a verdict. Changes between Ag, Cu, Co and Ni on TiN were 0.89 J/m² off, against 1.68 for predicting none. The one change of substrate was 2.7 J/m² off, against a single doubtful angle for Co on ZrN, so the least change is supported only for a change of metal. On TiN and TiC, Ag, Cu, Co and Sn came out 0.5 to 1.2 J/m² too high. Pairs that reacted in the laboratory or were disputed were left out, though some are allowed here, such as Co on TiC. The angle was not scored, and the height is unchecked. Those six are all on the rock salt structure. Two that were found later, Cu on Mo₂C and Ag on Ti₂SnC, were missed by 0.1 and 0.2 J/m². The second was calculated to wet fully, so its value is just twice silver's surface energy. The other structures are unchecked, as are films of Sb, Bi and compounds.", "properties": {"work of adhesion": {"bar": "missed, with an error in a change of 1.30 J/m² where at most 0.45 was allowed, on 4 independent changes where 8 were needed", "least_change_taken_as_resolved": "1.5 J/m²"}}}, "warnings": ["This method makes chromium far too magnetic, with 2.4 to 2.8 μB inside test films and a lattice constant of 2.945 Å in our DFT code, and 2.7 μB and 2.950 Å for the crystal in VASP, against a measured 0.62 μB and 2.884 Å (as quoted by Harris-Lee et al. 2021, arXiv:2103.02532). Held nonmagnetic, in cells of other strains, its surface energy was a quarter higher, and its work to part about 0.1 J/m² higher on three oxides and 1.0 higher on one nitride. So its values needn't be real chromium's.", "The pair was screened for reactions by a potential with no spin, which can miss this metal's."], "work_of_adhesion_J_per_m2": 3.38, "work_to_part_J_per_m2": 3.38, "work_to_part_before_sides_relax_J_per_m2": 3.84, "work_to_part_by_PET_MAD_J_per_m2": 3.53, "given_back_as_sides_relax_J_per_m2": {"film": 0.13, "ceramic": 0.33}, "contact_angle_degrees": 85, "metal_surface_energy_J_per_m2": 3.13, "ceramic_surface_energy_mean_of_both_faces_J_per_m2": 2.44, "first_layer_above_highest_ceramic_atom_angstrom": 1.78, "first_layer_to_nearest_ceramic_atom": {"Cr–Ta": {"least_angstrom": 2.81, "mean_angstrom": 2.9, "film_atoms": 12, "film_atoms_near_the_least": 12, "near_means_within_angstrom": 0.35}, "Cr–N": {"least_angstrom": 1.94, "mean_angstrom": 2.13, "film_atoms": 12, "film_atoms_near_the_least": 10, "near_means_within_angstrom": 0.35}}, "in_the_top_angstrom_of_a_cell_of_the_bare_face": "1 N and 1 Ta", "area_angstrom2": 75.9, "film_principal_strains": [0.0372, -0.0052], "angle_as_laid_between_film_shortest_in_plane_bond_and_face_shortest_repeat_degrees": 34.1, "k_mesh": [3, 3, 1], "crystals": ["TaN is indexed in P-6m2, with a = 2.930 Å, c = 2.880 Å, as DFT relaxed it. It started from the Crystallography Open Database's entry 1538016, which PET-MAD relaxed first."], "structure_relaxed_by_PET_MAD": {"cell_angstrom": [[-8.789, 0.0, 0.0], [2.93, -8.64, 0.0], [0.0, 0.0, 27.305]], "elements": ["Ta", "Ta", "Ta", "Ta", "Ta", "Ta", "Ta", "Ta", "Ta", "N", "N", "N", "N", "N", "N", "N", "N", "N", "Ta", "Ta", "Ta", "Ta", "Ta", "Ta", "Ta", "Ta", "Ta", "N", "N", "N", "N", "N", "N", "N", "N", "N", "Ta", "Ta", "Ta", "Ta", "Ta", "Ta", "Ta", "Ta", "Ta", "N", "N", "N", "N", "N", "N", "N", "N", "N", "Ta", "Ta", "Ta", "Ta", "Ta", "Ta", "Ta", "Ta", "Ta", "N", "N", "N", "N", "N", "N", "N", "N", "N", "Cr", "Cr", "Cr", "Cr", "Cr", "Cr", "Cr", "Cr", "Cr", "Cr", "Cr", "Cr", "Cr", "Cr", "Cr", "Cr", "Cr", "Cr", "Cr", "Cr", "Cr", "Cr", "Cr", "Cr", "Cr", "Cr", "Cr", "Cr", "Cr", "Cr", "Cr", "Cr", "Cr", "Cr", "Cr", "Cr", "Cr", "Cr", "Cr", "Cr", "Cr", "Cr", "Cr", "Cr", "Cr", "Cr", "Cr", "Cr"], "positions_angstrom": [[-1.488, -7.217, 5.958], [-4.418, -7.217, 5.958], [1.441, -7.217, 5.958], [-1.488, -4.337, 5.958], [-4.418, -4.337, 5.958], [1.441, -4.337, 5.958], [-1.488, -1.457, 5.958], [-4.418, -1.457, 5.958], [-7.348, -1.457, 5.958], [-0.025, -5.778, 5.5], [-2.955, -5.778, 5.5], [-5.885, -5.778, 5.5], [-0.025, -2.898, 5.5], [-2.955, -2.898, 5.5], [-5.885, -2.898, 5.5], [-0.025, -0.018, 5.5], [-2.955, -0.018, 5.5], [-5.885, -0.018, 5.5], [0.0, -5.761, 8.303], [-2.93, -5.761, 8.303], [-5.859, -5.761, 8.303], [0.0, -2.881, 8.303], [-2.93, -2.881, 8.303], [-5.859, -2.881, 8.303], [0.0, -0.001, 8.303], [-2.93, -0.001, 8.303], [-5.859, -0.001, 8.303], [-1.465, -4.32, 9.175], [-4.395, -4.32, 9.175], [1.465, -4.32, 9.175], [-1.465, -1.44, 9.175], [-4.395, -1.44, 9.175], [-7.324, -1.44, 9.175], [1.465, -7.2, 9.175], [-1.465, -7.2, 9.175], [-4.395, -7.2, 9.175], [-1.458, -5.756, 10.855], [-4.392, -5.758, 10.838], [1.47, -5.757, 10.846], [-1.466, -2.878, 10.881], [-4.392, -2.879, 10.87], [-7.325, -2.878, 10.861], [-1.464, -0.002, 10.853], [-4.392, -0.002, 10.858], [-7.326, -0.003, 10.844], [-0.001, -4.313, 11.709], [-2.927, -4.316, 11.718], [-5.856, -4.318, 11.692], [-0.006, -1.442, 11.715], [-2.931, -1.444, 11.733], [-5.856, -1.446, 11.704], [-5.86, -7.201, 11.656], [0.006, -7.198, 11.689], [-2.918, -7.207, 11.663], [0.05, -5.744, 13.422], [-2.917, -5.78, 13.392], [-5.835, -5.772, 13.386], [0.005, -2.88, 13.461], [-2.943, -2.875, 13.486], [-5.862, -2.882, 13.432], [-0.014, 0.024, 13.411], [-2.946, 0.014, 13.428], [-5.888, 0.005, 13.4], [-1.507, -4.363, 14.28], [-4.374, -4.358, 14.193], [1.514, -4.306, 14.151], [-1.447, -1.419, 14.316], [-4.485, -1.405, 14.297], [-7.355, -1.426, 14.168], [1.467, -7.185, 14.111], [-1.425, -7.178, 14.174], [-4.372, -7.206, 13.991], [-1.439, -3.032, 15.866], [-6.258, -1.575, 15.879], [-1.044, -5.993, 15.846], [-5.539, -4.478, 15.884], [0.71, -9.061, 15.995], [-4.465, -7.264, 15.89], [-3.958, -2.258, 16.055], [0.126, -1.126, 15.864], [-3.071, -4.791, 15.851], [0.973, -3.919, 16.002], [-1.634, -8.379, 15.794], [2.043, -6.808, 15.946], [-3.435, -3.784, 17.84], [0.517, -2.36, 17.805], [-2.448, -6.692, 17.741], [1.403, -5.288, 17.772], [-4.358, -0.917, 17.851], [2.484, -8.128, 17.798], [-1.918, -1.617, 17.86], [-3.863, -8.807, 17.746], [-1.028, -4.491, 17.831], [-5.887, -3.064, 17.816], [-0.025, -7.376, 17.776], [-4.874, -5.887, 17.774], [-1.465, -3.073, 19.722], [-6.348, -1.633, 19.722], [-0.488, -5.953, 19.722], [-5.372, -4.513, 19.722], [0.488, -8.833, 19.722], [-4.395, -7.393, 19.722], [-3.907, -2.353, 19.722], [-0.0, -0.913, 19.722], [-2.93, -5.233, 19.722], [0.976, -3.793, 19.722], [-1.953, -8.113, 19.722], [1.953, -6.673, 19.722], [-3.418, -3.793, 21.805], [0.488, -2.353, 21.805], [-2.442, -6.673, 21.805], [1.465, -5.233, 21.805], [-4.395, -0.913, 21.805], [2.441, -8.113, 21.805], [-1.953, -1.633, 21.805], [-3.907, -8.833, 21.805], [-0.977, -4.513, 21.805], [-5.86, -3.073, 21.805], [-0.0, -7.393, 21.805], [-4.883, -5.953, 21.805]]}, "structure_relaxed_by_DFT": {"cell_angstrom": [[-8.789, 0.0, 0.0], [2.93, -8.64, 0.0], [0.0, 0.0, 27.305]], "elements": ["Ta", "Ta", "Ta", "Ta", "Ta", "Ta", "Ta", "Ta", "Ta", "N", "N", "N", "N", "N", "N", "N", "N", "N", "Ta", "Ta", "Ta", "Ta", "Ta", "Ta", "Ta", "Ta", "Ta", "N", "N", "N", "N", "N", "N", "N", "N", "N", "Ta", "Ta", "Ta", "Ta", "Ta", "Ta", "Ta", "Ta", "Ta", "N", "N", "N", "N", "N", "N", "N", "N", "N", "Ta", "Ta", "Ta", "Ta", "Ta", "Ta", "Ta", "Ta", "Ta", "N", "N", "N", "N", "N", "N", "N", "N", "N", "Cr", "Cr", "Cr", "Cr", "Cr", "Cr", "Cr", "Cr", "Cr", "Cr", "Cr", "Cr", "Cr", "Cr", "Cr", "Cr", "Cr", "Cr", "Cr", "Cr", "Cr", "Cr", "Cr", "Cr", "Cr", "Cr", "Cr", "Cr", "Cr", "Cr", "Cr", "Cr", "Cr", "Cr", "Cr", "Cr", "Cr", "Cr", "Cr", "Cr", "Cr", "Cr", "Cr", "Cr", "Cr", "Cr", "Cr", "Cr"], "positions_angstrom": [[-1.488, -7.217, 5.958], [-4.418, -7.217, 5.958], [1.441, -7.217, 5.958], [-1.488, -4.337, 5.958], [-4.418, -4.337, 5.958], [1.441, -4.337, 5.958], [-1.488, -1.457, 5.958], [-4.418, -1.457, 5.958], [-7.348, -1.457, 5.958], [-0.025, -5.778, 5.5], [-2.955, -5.778, 5.5], [-5.885, -5.778, 5.5], [-0.025, -2.898, 5.5], [-2.955, -2.898, 5.5], [-5.885, -2.898, 5.5], [-0.025, -0.018, 5.5], [-2.955, -0.018, 5.5], [-5.885, -0.018, 5.5], [0.0, -5.761, 8.303], [-2.93, -5.761, 8.303], [-5.859, -5.761, 8.303], [0.0, -2.881, 8.303], [-2.93, -2.881, 8.303], [-5.859, -2.881, 8.303], [0.0, -0.001, 8.303], [-2.93, -0.001, 8.303], [-5.859, -0.001, 8.303], [-1.465, -4.32, 9.175], [-4.395, -4.32, 9.175], [1.465, -4.32, 9.175], [-1.465, -1.44, 9.175], [-4.395, -1.44, 9.175], [-7.324, -1.44, 9.175], [1.465, -7.2, 9.175], [-1.465, -7.2, 9.175], [-4.395, -7.2, 9.175], [-1.464, -5.76, 10.855], [-4.391, -5.761, 10.844], [1.461, -5.759, 10.844], [-1.468, -2.877, 10.864], [-4.394, -2.88, 10.857], [-7.328, -2.878, 10.854], [-1.465, -0.0, 10.859], [-4.391, -0.002, 10.863], [-7.321, -0.001, 10.854], [-0.014, -4.315, 11.697], [-2.929, -4.32, 11.712], [-5.86, -4.317, 11.676], [-0.001, -1.432, 11.716], [-2.929, -1.441, 11.732], [-5.857, -1.447, 11.714], [-5.859, -7.202, 11.677], [0.001, -7.2, 11.713], [-2.915, -7.205, 11.694], [0.024, -5.743, 13.401], [-2.95, -5.778, 13.398], [-5.858, -5.759, 13.373], [-0.001, -2.877, 13.415], [-2.923, -2.892, 13.432], [-5.86, -2.906, 13.396], [-0.002, 0.029, 13.398], [-2.936, 0.009, 13.433], [-5.858, -0.0, 13.412], [-1.52, -4.325, 14.215], [-4.423, -4.343, 14.09], [1.445, -4.295, 14.005], [-1.432, -1.379, 14.23], [-4.427, -1.504, 14.219], [-7.324, -1.436, 14.192], [1.492, -7.173, 14.101], [-1.411, -7.201, 14.196], [-4.374, -7.221, 14.001], [-1.23, -3.286, 15.994], [-6.1, -1.6, 15.918], [-0.282, -6.163, 16.172], [-5.081, -4.653, 15.978], [0.854, -9.072, 16.087], [-4.183, -7.402, 15.923], [-3.76, -2.365, 16.086], [0.262, -1.24, 15.923], [-2.633, -5.286, 16.149], [1.272, -4.06, 15.928], [-1.699, -8.162, 16.002], [2.164, -6.812, 15.986], [-3.175, -3.896, 18.114], [0.753, -2.499, 18.052], [-2.22, -6.816, 18.119], [1.732, -5.377, 18.092], [-4.161, -1.028, 18.109], [2.719, -8.257, 18.077], [-1.684, -1.782, 18.108], [-3.668, -8.958, 18.052], [-0.702, -4.632, 18.119], [-5.632, -3.197, 18.076], [0.258, -7.555, 18.119], [-4.645, -6.075, 18.09], [-1.214, -3.206, 20.179], [-6.097, -1.766, 20.179], [-0.237, -6.086, 20.179], [-5.12, -4.646, 20.179], [0.74, -8.966, 20.179], [-4.144, -7.526, 20.179], [-3.655, -2.486, 20.179], [0.251, -1.046, 20.179], [-2.679, -5.366, 20.179], [1.228, -3.926, 20.179], [-1.702, -8.246, 20.179], [2.204, -6.806, 20.179], [-3.167, -3.926, 22.261], [0.74, -2.486, 22.261], [-2.19, -6.806, 22.261], [1.716, -5.366, 22.261], [-4.144, -1.046, 22.261], [2.693, -8.246, 22.261], [-1.702, -1.766, 22.261], [-3.655, -8.966, 22.261], [-0.725, -4.646, 22.261], [-5.608, -3.206, 22.261], [0.251, -7.526, 22.261], [-4.632, -6.086, 22.261]]}, "run_times": ["search of a film's placings with PET-MAD (120 atoms): 84 s on 16 vCPUs (AMD EPYC).", "r²SCAN+rVV10 relaxation of a slab in our DFT code (120 atoms): 1,716 s on 60 vCPUs (AMD EPYC).", "r²SCAN+rVV10 relaxation of a slab in our DFT code, 5 runs (48 to 72 atoms): 49 to 429 s each on 16 vCPUs (AMD EPYC)."]}